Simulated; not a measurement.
{"formula": "Ti5Al2Sb", "space_group": "I4/mcm", "property": "magnetic ground state among collinear orders", "method": {"name": "r²SCAN", "program": "dft", "known_error": "On metals with no moment on V to Ni or in an f shell in our tests, it told rightly whether a magnet has a net moment or is an antiferromagnet in 4 of 7, gave moments to 7 of 18 that have no magnetic order, and made weak magnets' moments several times too large. Its competing phases and elements may have used any of our builds. Put on one zero, their energies agreed within 0.13 meV per atom in nine of ten, but about one magnetic run in fifty ended in another state."}, "notes": ["The moments are spins alone, and a site's is that within a sphere whose radius is about 0.4 of its atom's shortest bond.", "A label such as Ti1 counts that element's sites, in the structure's order.", "The values with spin–orbit coupling rest on a further run, with no atom moved and the spins started along c. All the others leave it out."], "caution": "Some of these results are doubtful; see the notes after them.", "values": {"magnetic_order": "antiferromagnetic", "kind_of_order_is_decided_in_this_method": true, "net_moment_μB_per_formula_unit": 0.0, "site_moments_μB": {"Ti1": [0.2, -0.2], "Ti2": [0.48, -0.48]}, "with_spin_orbit": {"sizes_of_spin_moments_μB": {"Ti": {"from": 0.18, "to": 0.48}}}, "without_it_on_the_same_k_points": {"sizes_of_spin_moments_μB": {"Ti": {"from": 0.17, "to": 0.48}}}, "list_of_orders": [{"order": "the ground state's order (spins opposed in none of the Ti2–Ti2 pairs at 2.85 Å, none at 3.08 Å, all at 3.09 Å, all at 3.59 Å and half at 5.22 Å)", "energy_meV_per_magnetic_atom": -12.3}, {"order": "spins opposed in none of the Ti2–Ti2 pairs at 2.85 Å, all at 3.08 Å, half at 3.09 Å, none at 3.59 Å and 3/4 at 5.22 Å (0.5 μB on only 4/5 of the Ti)", "energy_meV_per_magnetic_atom": -9.6}, {"order": "spins opposed in none of the Ti2–Ti2 pairs at 2.85 Å, all at 3.09 Å and all at 5.22 Å (0.4 μB on only 3/5 of the Ti)", "energy_meV_per_magnetic_atom": -3.7}, {"order": "spins opposed in none of the Ti2–Ti2 pairs at 2.85 Å, none at 3.08 Å, all at 3.09 Å, none at 3.59 Å and half at 5.22 Å (0.2 to 0.5 μB on only 4/5 of the Ti)", "energy_meV_per_magnetic_atom": -3.6}, {"order": "spins opposed in all of the Ti2–Ti2 pairs at 2.85 Å, all at 3.08 Å, half at 3.09 Å, all at 3.59 Å and 3/4 at 5.22 Å (0.2 μB on Ti)", "energy_meV_per_magnetic_atom": -0.1}, {"order": "parallel spins (0.1 μB on Ti)", "energy_meV_per_magnetic_atom": 0}]}, "structure": {"cell": {"a": 6.925, "c": 11.612}, "sites": [["Ti", "4c", 0, 0, 0], ["Ti", "16l", 0.1596, 0.6596, 0.1541], ["Al", "8h", 0.3659, 0.8659, 0], ["Sb", "4a", 0, 0, 0.25]], "relaxed_in": "r²SCAN", "starting_structure": "a calculated one from the Alexandria database"}, "ground_state": {"method": "r²SCAN", "program": "dft", "energy_above_hull_meV_per_atom": 75}, "notes_on_the_results": {"notes": ["By their coarse meshes of k-points, the list's energies can be several meV off.", "Spins are parallel out to 2.85 Å, and opposed in 2/3 of the Ti2–Ti2 pairs at 3.13 Å and in all at 3.58 Å. That leaves out the Ti atoms with smaller moments. DFT often gives a metal weak moments that the real one lacks, so this one's may not be real.", "This is the lowest state found from 64 collinear starts. The list's distances and energies, per magnetic atom, are from rougher runs with fewer k-points, on the structure relaxed from parallel spins. With the two compared states relaxed and with the full k-points, this state lies 13.8 meV per magnetic atom below parallel spins. The list leaves out further states, from −3.5 up. The atoms that count as magnetic here are 4/5 of the Ti."]}}